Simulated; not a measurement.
{"formula": "MnVF5", "space_group": "C2/c", "property": "magnetic ground state among collinear orders", "method": {"name": "r²SCAN+U (U = 1.7 eV on Mn and 1 eV on V)", "program": "dft", "known_error": "On oxides and halides with a U in our tests, it told rightly whether a magnet has a net moment or is an antiferromagnet in 158 of 184, missed measured ordered moments by 0.3 μB on average, and gave an order to 10 of 11 that really have none. Its competing phases and elements may have used one too. Put on one zero, their energies agreed within 0.13 meV per atom in nine of ten, but about one magnetic run in fifty ended in another state."}, "notes": ["The moments are spins alone, and a site's is that within a sphere whose radius is about 0.4 of its atom's shortest bond.", "A label such as F1 counts that element's sites, in the structure's order.", "In our tests on five chlorides and bromides, the gap in r²SCAN with a U was up to 1.5 eV too narrow. We have tested no fluoride, whose gap may be several eV too narrow."], "caution": "Some of these results are doubtful; see the notes after them.", "values": {"magnetic_order": "ferromagnetic", "kind_of_order_is_decided_in_this_method": true, "net_moment_μB_per_formula_unit": 7.0, "magnetisation_T": 0.88, "site_moments_μB": {"Mn": 4.2, "V": 1.55, "F1": 0.04, "F2": 0.03}, "list_of_orders": [{"order": "parallel spins", "energy_meV_per_magnetic_atom": 0}, {"order": "spins opposed in half of the Mn–V pairs at 3.46 Å, all of the V–V pairs at 3.77 Å, all of the Mn–Mn pairs at 3.80 Å, half of the Mn–V pairs at 3.87 Å, half at 3.93 Å and all of the Mn–Mn pairs at 5.09 Å", "energy_meV_per_magnetic_atom": 0.6}, {"order": "spins opposed in half of the Mn–V pairs at 3.46 Å, all of the V–V pairs at 3.77 Å, all of the Mn–Mn pairs at 3.80 Å, half of the Mn–V pairs at 3.87 Å, half at 3.93 Å and none of the Mn–Mn pairs at 5.09 Å", "energy_meV_per_magnetic_atom": 0.7}, {"order": "Mn opposed to V (spins opposed in all of the Mn–V pairs at 3.46 Å, none of the V–V pairs at 3.77 Å, none of the Mn–Mn pairs at 3.80 Å, all of the Mn–V pairs at 3.87 Å, all at 3.93 Å and none of the Mn–Mn pairs at 5.09 Å)", "energy_meV_per_magnetic_atom": 6.0}]}, "structure": {"cell": {"a": 8.726, "b": 6.284, "c": 7.536, "beta": 115.94}, "sites": [["Mn", "4e", 0, 0.4613, 0.25], ["V", "4a", 0, 0, 0], ["F", "4e", 0, 0.1075, 0.25], ["F", "8f", 0.0199, 0.2995, 0.9612], ["F", "8f", 0.2404, 0.0318, 0.6297]], "relaxed_in": "r²SCAN+U (U = 1.7 eV on Mn and 1 eV on V)", "starting_structure": "a calculated one from the Alexandria database"}, "ground_state": {"method": "r²SCAN+U", "program": "dft", "energy_above_hull_meV_per_atom": 6}, "notes_on_the_results": {"notes": ["By their coarse meshes of k-points, the list's energies can be several meV off.", "The pairs that F bridges at over 140° are V–F–V at 3.77 Å (141°); and Mn–F–V at 3.87 Å (145°) and 3.93 Å (174°).", "This is the lowest state found from 11 collinear starts. The list's distances and energies, per Mn or V atom, are from rougher runs with fewer k-points, on the structure relaxed from parallel spins. With the full k-points, and relaxed only where that promised a gain, the best other state lies 0.7 meV per Mn or V atom higher. The list leaves out further states, from +1.3 up.", "The electrons with a U may settle in several states, and this is the lowest that a search found in this cell."]}}